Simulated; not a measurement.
{"formula": "Sr5In2P6", "space_group": "Pbam", "property": "dielectric response", "method": {"name": "r²SCAN perturbation theory for the field, and r²SCAN+rVV10 finite displacements for the vibrations, at 0 K", "program": "dft", "known_error": "In our tests against measurements, in r²SCAN, electronic permittivities of main-group and closed-shell compounds were typically 4% too high (65 crystals), and static ones under 20 were 4% off (85, mostly measured at room temperature)."}, "notes": ["In our tests on crystals that have gaps under 1.5 eV and no Pb or Bi, the electronic permittivity was up to 40% off.", "The indices and the reflectance, at normal incidence, hold well below the gap and above the vibrations, and the polarisability is by Clausius and Mossotti's relation. A single permittivity is a mean over directions, and the single index and the reflectance follow from the mean electronic permittivity. The principal indices are listed lowest first, and the birefringence is their spread.", "Tensors have x along a and y in the plane of a and b, and a Born tensor is that of the atom at its site's listed position, with a row for each direction of the field. An element's sites are numbered in the structure's order.", "The listed frequencies are harmonic, at Γ and transverse, with each degenerate set given once. Stability away from Γ wasn't calculated."], "caution": "Some of these results are doubtful; see the notes after them.", "structure": {"cell": {"a": 11.792, "b": 13.554, "c": 4.27}, "sites": [["Sr", "2a", 0, 0, 0], ["Sr", "4g", 0.0846, 0.2558, 0], ["Sr", "4g", 0.1776, 0.5131, 0], ["In", "4h", 0.1727, 0.7152, 0.5], ["P", "4g", 0.1617, 0.8202, 0], ["P", "4h", 0.0157, 0.4174, 0.5], ["P", "4h", 0.1546, 0.1015, 0.5]], "relaxed_in": "r²SCAN+rVV10", "starting_structure": "a guess, made by putting other elements into another crystal's structure, and relaxing or resizing it with learned potentials"}, "values": {"static_permittivity": 16.0, "electronic_permittivity": 8.62, "ionic_permittivity": 7.41, "refractive_index": 2.94, "principal_refractive_indices": [2.858, 2.941, 3.007], "birefringence": 0.149, "reflectance_below_the_gap": 0.242, "electronic_polarisability_Å3_per_formula_unit": 58.4, "static_permittivity_tensor": [[15.9, 0, 0], [0, 17.2, 0], [0, 0, 15.0]], "electronic_permittivity_tensor": [[8.17, 0, 0], [0, 9.04, 0], [0, 0, 8.65]], "born_charges_e": [{"site": "Sr1", "mean": 2.73, "tensor": [[2.91, 0.78, 0], [-0.17, 3.13, 0], [0, 0, 2.16]]}, {"site": "Sr2", "mean": 2.27, "tensor": [[2.49, -0.63, 0], [-1.2, 2.18, 0], [0, 0, 2.15]]}, {"site": "Sr3", "mean": 2.28, "tensor": [[2.26, -0.03, 0], [-0.13, 2.2, 0], [0, 0, 2.38]]}, {"site": "In", "mean": 2.29, "tensor": [[2.27, -0.07, 0], [0.35, 1.93, 0], [0, 0, 2.67]]}, {"site": "P1", "mean": -2.82, "tensor": [[-2.75, -0.11, 0], [-0.25, -2.8, 0], [0, 0, -2.9]]}, {"site": "P2", "mean": -2.23, "tensor": [[-2.32, -0.31, 0], [-0.16, -2.18, 0], [0, 0, -2.19]]}, {"site": "P3", "mean": -3.17, "tensor": [[-3.41, -0.45, 0], [0.08, -2.91, 0], [0, 0, -3.2]]}], "infrared_active_frequencies_cm-1": [64, 66, 66, 82, 84, 92, 94, 97, 101, 116, 120, 122, 126, 129, 139, 151, 151, 170, 177, 181, 187, 201, 206, 215, 221, 229, 237, 278, 279, 281, 297, 299], "permittivity_that_each_adds": [0.04, 0.07, 0.01, 0.23, 0.02, 0.0, 0.0, 0.01, 0.05, 0.11, 0.08, 0.01, 0.0, 0.01, 0.36, 0.47, 0.62, 0.56, 0.7, 0.16, 0.75, 0.68, 1.14, 0.04, 0.06, 0.28, 0.03, 0.37, 0.12, 0.26, 0.06, 0.13], "other_optical_frequencies_cm-1": [52, 54, 55, 63, 69, 70, 81, 82, 85, 91, 93, 95, 100, 102, 104, 105, 119, 121, 126, 128, 139, 139, 147, 158, 170, 194, 198, 206, 207, 207, 223, 229, 230, 251, 274, 278, 278, 279, 290, 309, 323, 395, 396], "highest_polar_longitudinal_frequency_cm-1": 317}, "ground_state": {"method": "r²SCAN+rVV10", "program": "dft", "energy_above_hull_meV_per_atom": 0, "magnetic_order": "none"}, "notes_on_the_results": {"notes": ["The least direct gap is only 0.59 eV in r²SCAN+rVV10, whose gaps are usually too narrow, so the electronic permittivity and the figures that grow with it may be too large. In our tests r²SCAN's ε∞ was 7% above measurement in GaAs, but 29% in Cu₂O, whose band edge has d states.", "Of the 7.41 that the ions add to the mean permittivity, 1.14 comes from the vibration at 206 cm⁻¹ (kinetic energy 88% P and 11% Sr), 0.75 from that at 187 cm⁻¹ (65% P and 32% Sr) and 0.70 from that at 177 cm⁻¹ (67% P and 32% Sr). The lowest vibration that adds 0.1 or more is at 82 cm⁻¹ (69% In and 28% Sr), and adds 0.23. The polar vibrations' mean frequency, weighted by what each adds and taken over inverse squares, is 165 cm⁻¹.", "The lowest optical vibration's kinetic energy is 58% In and 32% Sr, and the highest one's 99% P.", "The structure's symmetry forbids piezoelectricity.", "The remaining notes are on the crystal's structure and ground state.", "At its size, the gap in r²SCAN+rVV10 is typically 20 to 40% too narrow, by our tests, and can be under half the real one."]}, "run_times": {"this_property": ["r²SCAN+rVV10 finite-difference Γ-point phonons with their ground state (26 atoms, 72 k-points): 14 min on 16 vCPUs (Intel Xeon).", "r²SCAN DFPT permittivity and Born charges with their ground state (26 atoms, 72 k-points, further k-points of its own for the field's response): 4.4 min on 16 vCPUs (Intel Xeon).", "Together these used 5.0 vCPU-hours."]}}